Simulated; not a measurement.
{"formula": "LuMnO3", "space_group": "Pnma", "property": "lattice thermal conductivity", "of": {"temperature_K": 600}, "method": {"name": "the phonons' Boltzmann equation with three-phonon, four-phonon and isotope scattering but none by spins, and wave-like tunnelling between branches, on forces from r²SCAN+U", "program": "The DFT code, phono3py 4.13 and FourPhonon 1.3, with our own scripts for the force constants", "known_error": "In our test of r²SCAN near 300 K on 7 crystals with such strongly damped phonons, it was typically a factor of 1.4 from the measured value, and mostly too low. None of those was a metal or a magnet, or held hydrogen."}, "notes": ["The crystal is taken as perfectly ordered, and any mixing of its elements on one kind of site, as in a solid solution, would usually lower the conductivity, and greatly if their masses differ widely.", "The conductivity is a mean over directions, for the perfect lattice as it is at 0 K, whether or not that survives to this temperature.", "The force constants were fitted to the forces in 70 randomly displaced supercells, with Born charges found by perturbation theory with PBEsol+U, on the crystal as relaxed in that, with a U of 3.9 eV on Mn.", "The forces are those of the ferromagnetic state that was calculated, at 0 K. Heat that the spins carry is left out, and so is their scattering of phonons. That scattering would lower the lattice's part, above all where the spins are disordered. In our test at 300 K, MnF₂, MnO and MnTe, and NiO and Fe₂O₃ with a U, came out at 0.7 to 1.4 times their measured conductivities, but Cr₂O₃ at 3.4 times.", "The strongest bonds set the cubic forces' share, which says little of a loosely held atom.", "The carriers' medians are weighted by the heat that each mode carries, and that of the free path needn't be the product of the other two. These medians follow whichever modes still carry the heat, so more scattering can raise them.", "Branches are counted from the lowest at each wavevector.", "The phonons' mesh has 315 wavevectors, and a listed mode's share of the heat is that of all its equivalent wavevectors together. The modes nearest Γ also stand for the longer waves that the mesh misses, so their shares, and those of the lowest frequencies, depend on the mesh. The four-phonon rates are sampled at random, so the lifetime and share of a mode that is scattered mostly that way can be far off.", "Tunnelling between branches is in the conductivity, and is left out of the shares of the heat and of the medians.", "The heat capacity and the diffusivity too are the vibrations' alone.", "Wavevectors q are in the reciprocal axes of the conventional cell.", "The remaining notes are on the crystal's structure and ground state.", "A real form can lie above another if it is made at high pressure or temperature. DFT can also misrank two forms, as r²SCAN puts rutile above anatase, and hcp Co above bcc.", "In our tests on oxides, the gap in r²SCAN with a U missed measured ones by 0.5 eV on average, and was about as often too wide as too narrow.", "r²SCAN+U can choose the wrong magnetic order, or give one to a crystal that really has none."], "caution": "Some of these results are doubtful; see the notes after them.", "structure": {"cell": {"a": 5.775, "b": 7.327, "c": 5.205}, "sites": [["Lu", "4c", 0.0849, 0.25, 0.4808], ["Mn", "4a", 0, 0, 0], ["O", "4c", 0.4536, 0.25, 0.6252], ["O", "8d", 0.1707, 0.5586, 0.6974]], "relaxed_in": "r²SCAN+U (U = 1.7 eV on Mn)", "starting_structure": "a calculated one from the Materials Project"}, "values": {"conductivity_W_per_m_K": 2.5, "conductivity_by_axis_W_per_m_K": {"a": 2.2, "b": 2.8, "c": 2.5}, "isotopically_pure_conductivity_W_per_m_K": 2.5, "conductivity_in_100_nm_grains_W_per_m_K": 2.2, "conductivity_by_axis_within_one_100_nm_grain_W_per_m_K": {"a": 1.9, "b": 2.6, "c": 2.2}, "frequency_below_which_heat_is_carried_in_100_nm_grains_cm-1": {"50%": 78, "90%": 470}, "percent_of_heat_by_the_lowest_three_branches_in_100_nm_grains": 50, "lattice_thermal_diffusivity_mm2_per_s": 0.71, "isochoric_heat_capacity_MJ_per_m3_K": 3.52, "heat_carriers": {"median_free_path_nm": 6.4, "median_speed_km_per_s": 2.6, "median_lifetime_ps": 2.7, "percent_of_heat_capacity_that_carries_half_the_heat": 1.1}, "frequency_below_which_heat_is_carried_cm-1": {"50%": 68, "90%": 447}, "percent_of_heat_by_frequency_cm-1": {"0 to 100": 62, "100 to 200": 10, "200 to 300": 8, "300 to 400": 6, "400 to 500": 7, "500 to 600": 5, "over 600": 2}, "percent_of_heat_by_branch": {"1": 18, "2": 19, "3": 20, "4": 2, "5": 1, "6": 1, "7 to 60": 38}, "modes_that_carry_the_most_heat": [{"branch": 3, "at": "q = (0, 0, 1/9)", "equivalent_wavevectors": 2, "frequency_cm-1": 41, "speed_km_per_s": 5.6, "lifetime_ps": 16, "percent_of_heat": 5.1}, {"branch": 3, "at": "q = (1/7, 0, 0)", "equivalent_wavevectors": 2, "frequency_cm-1": 46, "speed_km_per_s": 5.4, "lifetime_ps": 11, "percent_of_heat": 4.0}, {"branch": 1, "at": "q = (1/7, 0, 1/9)", "equivalent_wavevectors": 4, "frequency_cm-1": 34, "speed_km_per_s": 3.0, "lifetime_ps": 21, "percent_of_heat": 3.8}, {"branch": 2, "at": "q = (1/7, 1/5, 1/9)", "equivalent_wavevectors": 8, "frequency_cm-1": 45, "speed_km_per_s": 2.9, "lifetime_ps": 7.8, "percent_of_heat": 2.5}, {"branch": 3, "at": "q = (0, 1/5, 1/9)", "equivalent_wavevectors": 4, "frequency_cm-1": 63, "speed_km_per_s": 4.8, "lifetime_ps": 4.6, "percent_of_heat": 2.3}, {"branch": 3, "at": "q = (1/7, 0, 1/9)", "equivalent_wavevectors": 4, "frequency_cm-1": 60, "speed_km_per_s": 5.0, "lifetime_ps": 4.3, "percent_of_heat": 2.2}, {"branch": 2, "at": "q = (1/7, 0, 0)", "equivalent_wavevectors": 2, "frequency_cm-1": 28, "speed_km_per_s": 3.3, "lifetime_ps": 16, "percent_of_heat": 2.1}, {"branch": 3, "at": "q = (1/7, 1/5, 0)", "equivalent_wavevectors": 4, "frequency_cm-1": 71, "speed_km_per_s": 4.8, "lifetime_ps": 4.1, "percent_of_heat": 2.1}], "heat_capacity_weighted_anharmonic_linewidth_percent_of_frequency": 4.9, "cubic_forces_at_classical_thermal_displacements_percent_of_harmonic": 21, "four_phonon_percent_of_heat_carrying_phonons_scattering": 16, "tunnelling_percent_of_conductivity": 26}, "ground_state": {"method": "r²SCAN+U", "program": "dft", "energy_above_hull_meV_per_atom": 34, "magnetic_order": "ferromagnetic"}, "notes_on_the_results": {"notes": ["The conductivity would be 15% higher without four-phonon scattering, and unchanged in the relaxation-time approximation.", "Our own correction for the longest sound waves, which phono3py's mesh samples poorly, gives 10% of the conductivity.", "The grains' walls are taken to scatter every phonon. The conductivity in grains includes 0.66 W/(m K) of tunnelling, which was calculated again with the walls' scattering added to the modes' widths. The values by axis within one grain include tunnelling.", "Tunnelling isn't calculated again for the mean values without four-phonon scattering and with one isotope of each element, but is held at 0.66 W/(m K).", "By the fitted force constants, the lowest optical mode at Γ is 74 cm⁻¹, moving the atoms mostly along b, with 83% of its kinetic energy on Lu and 10% on Mn; and the lowest mode of the waves that double the cell, at q = (1/2, 1/2, 0), is 65 cm⁻¹, with 79% of its kinetic energy on Lu, 11% on Mn and 10% on O. A mode can be low because its atoms are heavy, so these shares needn't show which atom is held most loosely.", "At 600 K its phonons are strongly damped. Heat then also shifts their frequencies, which is left out, and can change the value by a third or more.", "A separate calculation of its harmonic spectrum, by frozen waves, found no imaginary mode at its own wavevectors.", "The remaining notes are on the crystal's structure and ground state.", "The crystal lies 34 meV per atom above another structure of this formula, a measured one (COD 2200582) in space group P6_3cm.", "The gap depends on the magnetic order: on the k-points of the final runs in r²SCAN+U, an order with opposed spins at +4.3 meV per Mn has a gap about 0.8 eV wider than the given order's."]}, "run_times": {"this_property": ["Drawing of randomly displaced supercells: 2 s on 4 vCPUs (Intel Xeon).", "r²SCAN+U single point, 74 runs (spin-polarised): from 35 s (60 atoms, 12 k-points) to 3.0 min (100 atoms, 18 k-points) on 16 vCPUs, summing to 93 min.", "PBEsol+U single point, 6 runs (20 atoms, spin-polarised): from 13 s (24 k-points, light settings) to 68 s (192 k-points) on 4 vCPUs, summing to 3.4 min.", "PBEsol+U search for the lowest filling of the orbitals, 2 runs (20 atoms, 18 k-points, spin-polarised, light settings): 20 to 27 s each on 4 vCPUs (AMD EPYC).", "PBEsol+U relaxation (20 atoms, 96 k-points, spin-polarised, 6 steps): 19 s on 16 vCPUs (AMD EPYC).", "PBEsol+U single point with band energies, 2 runs (20 atoms, 180 k-points, spin-polarised): 18 s (bands at 24 k-points) and 35 s (bands at 137 k-points) on 16 vCPUs (AMD EPYC).", "PBEsol+U DFPT permittivity and Born charges with their ground state (20 atoms, 180 k-points, further k-points of its own for the field's response, spin-polarised): 2.5 min on 16 vCPUs (AMD EPYC).", "phono3py and FourPhonon, phonon Boltzmann transport with three-phonon scattering and randomly sampled four-phonon processes, after a fit of force constants to given forces (20 atoms, 315 three-phonon q-points): 5.9 min on 16 vCPUs (AMD EPYC).", "Together these used 28 vCPU-hours."]}}